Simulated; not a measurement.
{"formula": "Ga2TeSe2", "space_group": "I4_1md", "property": "band gap under pressure", "method": {"name": "r²SCAN+rVV10, from cells of slightly less and more volume with the shape and atoms relaxed, at 0 K", "program": "dft", "known_error": "In our tests of r²SCAN on nine mostly stiff crystals without moments, the gap's dE/d ln V was on average 1.0 eV from the measured one and its dE/dP 7 meV per GPa, though a soft crystal's error per GPa can be many times that."}, "notes": ["The slopes leave out spin–orbit coupling, which can change them.", "The remaining notes are on the crystal's structure and ground state.", "The gap in r²SCAN+rVV10 is typically 20 to 30% too narrow, by our tests.", "With spin–orbit coupling a gap in r²SCAN+rVV10 is usually too narrow, so it needn't be nearer the real one than the gap without."], "caution": "Some of these results are doubtful; see the notes after them.", "values": {"gap_slope_with_pressure_meV_per_GPa": -73.8, "gap_slope_with_log_volume_eV": 2.05, "least_direct_gap_slope_with_log_volume_eV": 0.63, "hydrostatic_bulk_modulus_GPa": 27.8}, "structure": {"cell": {"a": 7.279, "c": 10.672}, "sites": [["Ga", "8b", 0, 0.2252, 0], ["Te", "4a", 0, 0, 0.5994], ["Se", "8b", 0, 0.2497, 0.2256]], "relaxed_in": "r²SCAN+rVV10", "starting_structure": "a calculated one from the Materials Project"}, "ground_state": {"method": "r²SCAN+rVV10", "program": "dft", "energy_above_hull_meV_per_atom": 0, "band_gap_eV": 2.02, "band_gap_with_spin_orbit_eV": 1.85, "magnetic_order": "none"}, "notes_on_the_results": {"notes": ["With 2% less and more volume (steps of 0.02 in ln V), and the shape and atoms relaxed, the pressure changes by +0.59 and −0.53 GPa, which is a bulk modulus of 27.8 GPa. Each 1% of volume changes a by 0.29% and c by 0.42%.", "The r²SCAN+rVV10 gap changes by −44 meV when squeezed and by +38 meV when stretched, so dE/d ln V is 2.05 eV and dE/dP is −73.8 meV per GPa.", "The least direct gap changes by −13 meV when squeezed and by +12 meV when stretched, so its dE/d ln V is 0.63 eV and its dE/dP is −22.6 meV per GPa.", "A slope of under 1 eV in the volume is within the method's error, so even its sign is unsure."]}, "run_times": {"this_property": ["r²SCAN+rVV10 relaxation in a fixed cell, 5 runs (10 atoms, 5×5×5 k-mesh): from 11 s (3 steps) to 19 s (5 steps) on 16 vCPUs (AMD EPYC), summing to 77 s.", "r²SCAN+rVV10 single point with band energies, 3 runs (10 atoms, 75 k-points, bands at 33 k-points): 12 to 13 s each on 4 vCPUs (AMD EPYC), summing to 38 s.", "Together these used 23 vCPU-minutes."]}}